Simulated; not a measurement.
{"formula": "Sr4LaO(BO3)3", "space_group": "Cm", "property": "relaxed structure and formation energy", "method": {"name": "r²SCAN", "program": "dft", "known_error": "On oxides and halides in our tests, it missed measured formation enthalpies by 0.07 eV per atom and volumes by 1% on average. Its competing phases and elements may have used one too. Put on one zero, their energies agreed within 0.13 meV per atom in nine of ten, but about one magnetic run in fifty ended in another state."}, "notes": ["A learned potential took the relaxation's first steps, and DFT finished it. No distortion of lower symmetry was looked for, except any that an order of spins or orbitals brings, so the crystal may be unstable against one.", "The hull is built from a list of measured and predicted phases of these elements, in the same method. Most of those were relaxed by a learned potential and then loosely by DFT, which in a few left the potential's cell as it was.", "A label such as Sr1 counts that element's sites, in the structure's order.", "Our list of phases has no other structure of this formula, so none was compared.", "The gap in r²SCAN is typically 20 to 30% too narrow, by our tests."], "values": {"formation_energy_eV_per_atom": -3.166, "energy_above_hull_meV_per_atom": 9, "cohesive_energy_eV_per_atom": 6.39, "band_gap_eV": 4.62, "gap_is_direct": true, "least_direct_gap_eV": 4.62, "density_g_per_cm3": 4.31, "volume_Å3_per_atom": 14.59, "magnetic_order": "none", "dimensions_of_bonding": 3, "is_polar": true, "nearest_neighbours_Å": {"B–O": 1.38, "La–O": 2.34, "Sr–O": 2.47}, "neighbours": {"Sr1": "6 O at 2.47 to 2.52 Å [SrO₆ octahedron, angles 80 to 101°]", "Sr2": "8 O at 2.47 to 3.07 Å", "La": "6 O at 2.34 to 2.61 Å [LaO₆ octahedron, uneven bonds, angles 76 to 109°; 2 more O at 3.28 Å]", "B1 and B2": "3 O at 1.38 to 1.39 Å", "O1": "2 La at 2.34 and 2.35 Å and 2 Sr at 2.47 Å", "O2": "1 B at 1.39 Å, 2 La at 2.51 and 2.61 Å and 2 Sr at 3.07 Å", "O3 and O4": "1 B at 1.38 Å and 3 Sr at 2.49 to 2.61 Å", "O5": "1 B at 1.38 Å and 4 Sr at 2.50 to 2.91 Å", "O6": "1 B at 1.39 Å, 2 Sr at 2.47 and 2.48 Å and 1 La at 2.50 Å"}, "shortest_distances_of_other_pairs_Å": {"Sr–B": 2.91, "Sr–Sr": 3.69, "La–La": 3.82, "Sr–La": 3.99}, "lowest_mixture_of_other_formulas": [{"formula": "Sr3(BO3)2", "space_group": "R-3c", "share_of_atoms": 0.815, "formation_energy_eV_per_atom": -3.097, "structure_is_from": "the Materials Project"}, {"formula": "La26O27(BO3)8", "space_group": "P1", "share_of_atoms": 0.175, "formation_energy_eV_per_atom": -3.533, "structure_is_from": "the Materials Project"}, {"formula": "LaBO3", "space_group": "Pnma", "share_of_atoms": 0.01, "formation_energy_eV_per_atom": -3.343, "structure_is_from": "the Materials Project"}], "energy_above_that_mixture_meV_per_atom": 9}, "structure": {"cell": {"a": 8.447, "b": 16.645, "c": 3.819, "beta": 101.97}, "sites": [["Sr", "4b", 0, 0.1126, 0], ["Sr", "4b", 0.117, 0.3171, 0.3282], ["La", "2a", 0.3605, 0, 0.6739], ["B", "2a", 0.7344, 0, 0.3733], ["B", "4b", 0.3092, 0.1928, 0.7549], ["O", "2a", 0.1956, 0, 0.0952], ["O", "2a", 0.5665, 0, 0.2866], ["O", "4b", 0.1587, 0.1699, 0.5666], ["O", "4b", 0.3182, 0.4281, 0.417], ["O", "4b", 0.3275, 0.264, 0.9432], ["O", "4b", 0.4427, 0.1442, 0.7507]], "relaxed_in": "r²SCAN", "before_relaxation": {"source": "a calculated one from the Open Quantum Materials Database", "space_group": "Cm", "cell": {"a": 8.417, "b": 16.591, "c": 3.759, "beta": 101.52}, "sites": [["Sr", "4b", 0, 0.1119, 0], ["Sr", "4b", 0.1185, 0.3161, 0.3258], ["La", "2a", 0.3611, 0, 0.6725], ["B", "2a", 0.7333, 0, 0.3712], ["B", "4b", 0.3106, 0.1927, 0.7575], ["O", "2a", 0.1935, 0, 0.0962], ["O", "2a", 0.5649, 0, 0.277], ["O", "4b", 0.1589, 0.1706, 0.5676], ["O", "4b", 0.3173, 0.4277, 0.4187], ["O", "4b", 0.3306, 0.264, 0.9521], ["O", "4b", 0.4438, 0.1432, 0.7489]]}}, "notes_on_the_results": {"notes": ["Through its 6 O, Sr1 shares edges with 5 Sr, and corners with 2 Sr (Sr–O–Sr 98 to 122°), 2 La and 5 B. Through its 8 O, Sr2 shares edges with 5 Sr, 2 La and 3 B, and corners with 6 Sr and 2 B. Through its 6 O, La shares edges with 4 Sr and 2 La, and corners with 4 Sr and 4 B. Through its 3 O, B1 shares edges with 2 Sr, and corners with 4 Sr and 2 La. Through its 3 O, B2 shares edges with 2 Sr, and corners with 5 Sr and 1 La.", "The formation energy is relative to fcc Sr (ferromagnetic in r²SCAN, unlike the real metal; the moments lower that metal by about 8 meV per Sr atom), double hcp La, α-rhombohedral B and O₂ molecules.", "The relaxed crystal is itself among the listed phases, one from OQMD.", "No moments survive from a start with parallel spins.", "The band gap is direct, at Γ."]}, "run_times": {"relaxation_and_ground_state": ["The learned potential PET-MAD, first guess at the structure, which DFT may not use (18 atoms): 15 s on 4 vCPUs (AMD EPYC).", "r²SCAN single point, 2 runs (18 atoms): 24 s (160 k-points) and 25 s (45 k-points, spin-polarised) on 4 vCPUs (AMD EPYC 9R45).", "r²SCAN relaxation (18 atoms, 45 k-points, 6 steps): 9 s on 16 vCPUs (AMD EPYC).", "r²SCAN single point with band energies, 2 runs (18 atoms, 45 k-points): 18 s (bands at 5 k-points) and 29 s (bands at 110 k-points) on 4 vCPUs.", "Together these used 9.8 vCPU-minutes."]}}